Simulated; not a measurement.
{"material": "amorphous SiO₂/largely crystalline HfO₂ with an oxide layer of 75% Lu and 25% Rb", "family": "dipole layers between amorphous silica and largely crystalline hafnia", "design": {"dopant": "Rb", "codopant": "Lu", "share": 75}, "added_cations_1e14_per_cm2": {"Lu": 5.44, "Rb": 1.81}, "method": "Learned potentials made this structure. NEP89 quenched the two films, and PET-MAD relaxed them, and then, with every mass set to 25 u, melted the middle of the stack at 5000 K, held it at 3200 K for 4.5 ps, cooled it to 1400 K in 9 ps and then to 100 K, and relaxed it. r²SCAN at 500 eV (PAW, Γ point, dipole correction) then relaxed it for up to 12 steps, towards 0.12 eV/Å. Atoms tagged 0 stayed where the potentials put them, and those tagged 2 moved as one body. The undoped stacks' and crystalline oxides' values were calculated beforehand in the DFT code, with the same PAW files. A threshold shift is the vacuum step of a blank, which is the same stack with a layer of HfO₂, less this stack's.", "check_against_measurements": "This method missed its check: for six elements, differences between mean shifts were 0.32 V off, where 0.25 was allowed and predicting no change gives 0.44. That supports a large change's direction, and not its size. The other quantities are unchecked. No measured shift was compared for Lu. No measured shift was compared for Rb.", "limits": "There is no silicon channel, gate metal or fixed charge, and the layer was put at the interface by hand. The potentials have no explicit long-range electrostatics. PET-MAD's energies favour large dipoles more than r²SCAN's do, so it probably exaggerates differences between layers. The slab's free faces can set its gap. The melt's height is fixed by an assumed volume for each oxide, which the added thickness mostly repeats.", "note": "This is one small glass. Its step scatters from glass to glass by 0.6 to 1.2 V, depending on the layer, so only the mean of many is a prediction. A state's shares are as the DFT code divides it among the atoms, and another division would give other shares.", "zero_of_the_shifts": "The blank only adds HfO₂ to HfO₂, which should shift nothing, yet its vacuum step lies 0.26 ± 0.05 V from that of the stack with no layer, for an unknown cause. So the zero of these shifts is unsure by about that much, and those from the blank were mostly more negative than the measured ones.", "threshold_shift_of_all_cells_V": {"mean": -0.663, "standard_error": 0.092, "cells": 127, "mean_from_the_stack_with_no_layer": -0.401}, "r2SCAN": {"vacuum_step_hafnia_less_silica_eV": -0.735, "slab_gap_eV": 3.743, "highest_filled_state_shares": {"O": 0.94, "Si": 0.05, "Hf": 0.0, "Lu": 0.0, "Rb": 0.01}, "lowest_empty_state_shares": {"O": 0.41, "Si": 0.01, "Hf": 0.57, "Lu": 0.01, "Rb": 0.0}, "threshold_shift_V": -0.542, "largest_force_left_eV_per_angstrom": 0.074, "dopants": {"Lu": {"effective_coordination_number": 5.42, "oxygen_bond_angstrom": 2.222, "share_of_its_oxygens_on_Si": 0.27, "share_of_its_oxygens_on_Hf": 0.73}, "Rb": {"effective_coordination_number": 5.88, "oxygen_bond_angstrom": 3.123, "share_of_its_oxygens_on_Si": 0.88, "share_of_its_oxygens_on_Hf": 0.25}}, "Si_O_Si_bridges": 44, "oxygens_on_one_Si": 8, "O_O_bonds": 0}, "structure_from_the_learned_potentials": {"cell_angstrom": [10.5, 10.5, 29.0], "elements": "O O O O O O Si O Si Si Si O O O O O Si Si Si O O O O O O Si Si Si O O O Si O O O O Si O O O O Si O O O O Si Si O O Si Si O O Si O O O O O Si Si Si Si O O O Si O O O Si O O Hf O O Hf Hf Hf O O O Hf O O O O Hf O O O Hf O O Hf O O O O Hf O Hf O O Hf O O O O O O Hf Hf Hf O Hf Hf O O O Hf Hf O Hf O O O Hf O Hf O O O O O O O O Hf Hf O O Hf Lu O O O O Rb O O Lu O Lu O Lu Lu Rb O Lu O", "tags": "010001100100101110101101100111011110100001101111011100001100000110101010222211121121122122122121222111221222211122111111122211121211212121222211111111111111111111", "positions_angstrom": [[2.609, 7.785, 8.156], [7.391, 4.661, 11.179], [5.663, 5.964, 8.372], [4.306, 8.141, 6.207], [8.296, 1.01, 6.044], [7.173, 5.044, 14.708], [9.386, 2.288, 11.018], [8.242, 5.737, 7.368], [5.286, 4.387, 8.306], [0.245, 4.173, 13.188], [10.488, 8.053, 6.321], [6.395, 3.799, 7.297], [4.548, 0.478, 12.81], [2.153, 3.563, 5.587], [5.568, 3.65, 9.708], [1.177, 9.667, 9.479], [0.79, 5.726, 10.71], [8.825, 5.439, 5.881], [1.276, 8.126, 8.988], [3.838, 4.085, 7.644], [4.638, 1.123, 10.164], [1.575, 3.575, 13.97], [0.274, 1.742, 5.877], [7.788, 2.183, 10.876], [5.683, 2.735, 12.098], [6.728, 1.001, 6.374], [0.624, 3.317, 6.122], [3.584, 6.228, 14.619], [7.589, 6.893, 9.748], [10.005, 0.793, 10.749], [6.477, 1.127, 8.002], [5.757, 0.212, 9.233], [0.898, 5.326, 12.262], [6.635, 9.934, 10.267], [3.187, 2.66, 12.044], [6.797, 8.0, 7.391], [0.85, 3.313, 9.174], [1.538, 8.068, 5.803], [9.853, 0.628, 8.072], [2.889, 5.972, 6.132], [6.051, 10.086, 5.95], [3.181, 3.592, 13.382], [1.442, 1.799, 9.284], [4.785, 4.361, 5.227], [4.969, 7.105, 14.678], [1.588, 4.562, 9.899], [4.488, 1.637, 11.717], [0.361, 0.557, 9.356], [9.567, 6.902, 5.583], [9.865, 3.219, 9.809], [8.327, 5.953, 14.044], [8.229, 6.002, 10.94], [9.976, 4.324, 5.552], [4.895, 9.647, 8.272], [7.15, 6.618, 8.185], [6.222, 2.207, 5.39], [3.689, 5.133, 13.326], [1.36, 7.196, 10.328], [7.487, 4.775, 5.118], [0.604, 3.731, 7.676], [3.409, 4.463, 6.11], [5.507, 8.925, 6.953], [6.265, 3.812, 5.676], [6.597, 3.305, 10.913], [6.34, 10.125, 15.708], [0.049, 7.833, 7.973], [9.979, 2.948, 12.396], [2.859, 7.511, 6.572], [8.244, 6.561, 12.469], [9.984, 9.557, 5.972], [9.623, 4.844, 14.146], [9.77, 0.587, 6.465], [8.836, 3.61, 21.868], [1.843, 8.861, 21.875], [7.086, 10.274, 22.353], [3.586, 1.215, 23.882], [0.06, 4.272, 19.9], [5.19, 8.481, 16.177], [2.035, 3.356, 19.755], [5.338, 2.362, 23.456], [3.542, 7.63, 17.068], [6.905, 7.498, 17.045], [3.592, 8.906, 23.833], [0.052, 0.418, 17.781], [8.503, 4.686, 18.08], [1.839, 6.139, 22.065], [7.089, 6.465, 23.877], [0.185, 7.081, 16.619], [7.088, 5.024, 22.352], [1.839, 3.611, 21.87], [5.52, 4.694, 17.984], [5.341, 3.608, 21.869], [3.587, 10.274, 22.356], [7.053, 10.113, 20.16], [8.838, 8.859, 21.871], [7.005, 6.257, 18.66], [0.089, 6.465, 23.879], [5.336, 0.887, 22.067], [7.088, 1.216, 23.878], [3.644, 5.209, 15.956], [0.068, 5.762, 18.129], [6.964, 2.45, 16.262], [8.837, 2.362, 23.453], [3.589, 3.656, 23.827], [3.654, 9.604, 15.383], [1.84, 7.61, 23.457], [1.838, 0.888, 22.067], [0.087, 1.216, 23.88], [3.59, 6.463, 23.878], [3.8, 2.172, 19.783], [2.28, 7.109, 14.469], [3.627, 4.792, 20.224], [0.088, 10.276, 22.356], [3.588, 5.024, 22.351], [9.021, 8.163, 16.547], [9.099, 1.998, 18.248], [5.275, 3.536, 19.755], [3.537, 5.923, 18.127], [7.061, 4.754, 20.236], [3.805, 1.608, 16.878], [5.164, 9.895, 18.068], [5.339, 7.611, 23.453], [1.838, 2.362, 23.455], [0.087, 8.907, 23.831], [5.394, 8.822, 19.817], [10.335, 9.597, 16.105], [6.796, 2.297, 19.364], [8.838, 0.886, 22.065], [3.29, 0.52, 18.522], [5.336, 8.859, 21.868], [8.715, 8.96, 19.778], [2.698, 4.022, 18.028], [5.339, 6.136, 22.063], [1.481, 1.725, 18.73], [7.086, 8.907, 23.828], [1.754, 6.377, 18.848], [7.088, 3.658, 23.829], [3.743, 9.956, 20.231], [0.085, 3.658, 23.826], [0.088, 5.026, 22.352], [8.839, 7.611, 23.456], [8.839, 6.138, 22.065], [10.286, 10.159, 19.981], [8.583, 3.372, 19.659], [9.14, 3.184, 16.4], [1.83, 9.9, 17.779], [5.022, 6.971, 19.094], [0.372, 4.354, 16.778], [9.72, 5.771, 10.391], [7.947, 9.65, 12.544], [8.573, 9.837, 17.876], [3.992, 2.898, 14.613], [4.71, 0.796, 14.953], [9.086, 7.251, 18.576], [6.936, 0.791, 17.694], [8.582, 7.35, 14.785], [5.656, 4.083, 15.826], [1.826, 8.513, 16.026], [4.409, 8.425, 11.468], [0.268, 1.769, 16.221], [2.073, 3.013, 16.302], [7.138, 7.593, 20.116]]}, "structure_after_r2SCAN": {"cell_angstrom": [10.5, 10.5, 29.0], "elements": "O O O O O O Si O Si Si Si O O O O O Si Si Si O O O O O O Si Si Si O O O Si O O O O Si O O O O Si O O O O Si Si O O Si Si O O Si O O O O O Si Si Si Si O O O Si O O O Si O O Hf O O Hf Hf Hf O O O Hf O O O O Hf O O O Hf O O Hf O O O O Hf O Hf O O Hf O O O O O O Hf Hf Hf O Hf Hf O O O Hf Hf O Hf O O O Hf O Hf O O O O O O O O Hf Hf O O Hf Lu O O O O Rb O O Lu O Lu O Lu Lu Rb O Lu O", "tags": "010001100100101110101101100111011110100001101111011100001100000110101010222211121121122122122121222111221222211122111111122211121211212121222211111111111111111111", "positions_angstrom": [[2.609, 7.785, 8.156], [7.467, 4.592, 11.034], [5.663, 5.964, 8.372], [4.306, 8.141, 6.207], [8.296, 1.01, 6.044], [7.106, 4.996, 14.54], [9.359, 2.249, 10.98], [8.242, 5.737, 7.368], [5.286, 4.387, 8.306], [0.165, 4.156, 13.114], [10.488, 8.053, 6.321], [6.395, 3.799, 7.297], [4.413, 0.534, 12.694], [2.153, 3.563, 5.587], [5.541, 3.638, 9.694], [1.194, 9.671, 9.46], [0.768, 5.728, 10.641], [8.825, 5.439, 5.881], [1.278, 8.128, 8.984], [3.838, 4.085, 7.644], [4.618, 1.158, 10.072], [1.524, 3.572, 13.838], [0.274, 1.742, 5.877], [7.77, 2.118, 10.809], [5.674, 2.728, 12.042], [6.728, 1.001, 6.374], [0.624, 3.317, 6.122], [3.477, 6.308, 14.356], [7.579, 6.92, 9.724], [10.019, 0.773, 10.731], [6.477, 1.127, 8.002], [5.745, 0.213, 9.225], [0.76, 5.329, 12.19], [6.611, 9.955, 10.278], [3.149, 2.74, 11.855], [6.797, 8.0, 7.391], [0.865, 3.306, 9.17], [1.538, 8.068, 5.803], [9.853, 0.628, 8.072], [2.889, 5.972, 6.132], [6.051, 10.086, 5.95], [3.112, 3.648, 13.205], [1.458, 1.793, 9.262], [4.785, 4.361, 5.227], [4.864, 7.185, 14.382], [1.607, 4.564, 9.874], [4.435, 1.689, 11.608], [0.376, 0.557, 9.344], [9.567, 6.902, 5.583], [9.882, 3.201, 9.807], [8.257, 5.92, 13.907], [8.258, 5.963, 10.824], [9.976, 4.324, 5.552], [4.895, 9.647, 8.272], [7.15, 6.618, 8.185], [6.222, 2.207, 5.39], [3.571, 5.195, 13.08], [1.356, 7.203, 10.323], [7.487, 4.775, 5.118], [0.604, 3.731, 7.676], [3.409, 4.463, 6.11], [5.507, 8.925, 6.953], [6.265, 3.812, 5.676], [6.606, 3.263, 10.854], [6.266, 10.116, 15.48], [0.049, 7.833, 7.973], [9.898, 2.909, 12.377], [2.859, 7.511, 6.572], [8.269, 6.494, 12.346], [9.984, 9.557, 5.972], [9.548, 4.818, 14.087], [9.77, 0.587, 6.465], [8.652, 3.625, 21.584], [1.659, 8.876, 21.591], [6.902, 10.289, 22.07], [3.402, 1.23, 23.598], [-0.138, 4.316, 19.641], [5.053, 8.524, 15.926], [1.858, 3.437, 19.456], [5.154, 2.377, 23.172], [3.372, 7.698, 16.8], [6.742, 7.53, 16.805], [3.408, 8.921, 23.55], [-0.138, 0.465, 17.486], [8.304, 4.723, 17.801], [1.655, 6.154, 21.782], [6.905, 6.48, 23.594], [0.064, 7.118, 16.372], [6.904, 5.039, 22.068], [1.655, 3.626, 21.587], [5.35, 4.74, 17.741], [5.157, 3.623, 21.586], [3.404, 10.289, 22.073], [6.886, 10.149, 19.86], [8.654, 8.874, 21.588], [6.825, 6.29, 18.408], [-0.094, 6.48, 23.596], [5.153, 0.902, 21.784], [6.904, 1.231, 23.594], [3.542, 5.319, 15.692], [-0.096, 5.798, 17.877], [6.73, 2.426, 16.013], [8.653, 2.377, 23.169], [3.406, 3.672, 23.544], [3.55, 9.676, 15.128], [1.656, 7.625, 23.174], [1.655, 0.904, 21.783], [-0.096, 1.232, 23.596], [3.406, 6.478, 23.594], [3.578, 2.199, 19.537], [2.184, 7.2, 14.163], [3.452, 4.824, 19.95], [-0.096, 10.291, 22.072], [3.405, 5.039, 22.068], [8.888, 8.192, 16.327], [8.9, 2.027, 17.986], [5.076, 3.554, 19.49], [3.38, 5.979, 17.841], [6.872, 4.781, 19.964], [3.646, 1.634, 16.644], [4.993, 9.942, 17.802], [5.155, 7.626, 23.17], [1.654, 2.377, 23.172], [-0.096, 8.922, 23.547], [5.222, 8.857, 19.546], [10.164, 9.627, 15.809], [6.602, 2.339, 19.096], [8.654, 0.901, 21.782], [3.115, 0.555, 18.27], [5.153, 8.874, 21.585], [8.555, 8.986, 19.517], [2.602, 4.059, 17.74], [5.155, 6.151, 21.779], [1.305, 1.84, 18.327], [6.902, 8.922, 23.544], [1.597, 6.353, 18.607], [6.904, 3.673, 23.546], [3.557, 9.965, 19.95], [-0.099, 3.673, 23.543], [-0.096, 5.041, 22.069], [8.655, 7.626, 23.173], [8.655, 6.153, 21.782], [10.117, 10.197, 19.71], [8.394, 3.415, 19.383], [8.918, 3.24, 16.119], [1.646, 9.966, 17.491], [4.847, 7.014, 18.827], [0.198, 4.332, 16.601], [9.728, 5.78, 10.205], [7.919, 9.629, 12.546], [8.435, 9.859, 17.62], [3.957, 2.973, 14.407], [4.667, 0.878, 14.808], [8.93, 7.271, 18.329], [6.798, 0.801, 17.496], [8.431, 7.339, 14.608], [5.498, 4.119, 15.617], [1.69, 8.594, 15.727], [4.198, 8.48, 11.593], [0.0, 1.79, 15.903], [1.854, 2.942, 16.132], [6.965, 7.634, 19.852]]}, "run_times": ["melt and quench of 2 cells with the learned potential PET-MAD, 64 runs (162 atoms): 2,003 to 5,338 s each on 4 vCPUs (AMD EPYC, Intel Xeon).", "r²SCAN relaxation, 128 runs (162 atoms): 145 to 901 s each on 16 vCPUs (AMD EPYC, Intel Xeon).", "HSE06 single point, 4 runs (162 atoms): 586 to 920 s each on 16 vCPUs (AMD EPYC, Intel Xeon)."]}